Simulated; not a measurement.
{"formula": "Au2(SeO3)2(SeO4)", "space_group": "Cmc2_1", "property": "point defect", "of": {"defect": "Cl on O's site", "site": ["O", "4a", 0, 0.2897, 0.8111]}, "method": {"name": "r²SCAN+rVV10 supercell at one k-point, searched from several starting structures in PBEsol, corrected for its size, and set against HSE06's band edges", "program": "VASP 6.6.1, with our DFT code for the band edges and the permittivity, and pydefect 0.10.1 for the correction", "known_error": "Twenty donors' levels were 0.15 eV from measured ones on average, but the seven deeper than 0.1 eV were 0.4 off and the worst 1.4; formation energies were 0.5 eV off for Schottky and Frenkel pairs, nearly all in halides, and a like calculation of neutral oxygen vacancies was 0.8 eV off."}, "notes": ["The remaining notes are on the crystal's structure and ground state.", "In our tests on compounds of Rh, Ir, Pd, Pt or Au with oxygen or a halogen, the gap in r²SCAN+rVV10 was typically 30 to 50% narrower than HSE06's, which may itself be too wide."], "caution": "Some of these results are doubtful; see the notes after them.", "values": {"host_band_gap_eV": 2.67, "stable_charges": null, "transition_levels": [{"charges": "+1/0", "above_valence_band_eV": null, "below_conduction_band_eV": null}, {"charges": "0/-1", "above_valence_band_eV": null, "below_conduction_band_eV": null}], "formation_energy_with_fermi_level_at_valence_band_top_eV": {"+1": 0.17, "0": null, "-1": 4.69}, "formation_energy_with_fermi_level_in_mid_gap_eV": null, "growth_for_these_energies": {"chemical_potentials_from_elements_at_0_K_eV": {"Cl": -1.2, "O": 0.0}, "in_equilibrium_with": ["Cl₂ gas at 1000 K and 1 bar"]}, "unpaired_electrons": {"+1": 0, "0": 1, "-1": 0}}, "structure": {"cell": {"a": 16.738, "b": 6.293, "c": 8.269}, "sites": [["Au", "8b", 0.1597, 0.0324, 0], ["Se", "4a", 0, 0.1351, 0.6558], ["Se", "8b", 0.1605, 0.4587, 0.3785], ["O", "4a", 0, 0.2349, 0.476], ["O", "4a", 0, 0.2897, 0.8111], ["O", "8b", 0.0793, 0.0362, 0.1783], ["O", "8b", 0.1533, 0.3461, 0.0219], ["O", "8b", 0.1698, 0.2776, 0.535], ["O", "8b", 0.2402, 0.0287, 0.8212]], "relaxed_in": "r²SCAN+rVV10", "starting_structure": "a measured one from the Crystallography Open Database"}, "ground_state": {"method": "r²SCAN+rVV10", "program": "our DFT code", "energy_above_hull_meV_per_atom": 8, "magnetic_order": "none"}, "notes_on_the_results": {"notes": ["Charges from +1 to −1 were calculated, in a supercell of 90 atoms whose images lie 10.4 Å apart. There, at one mean-value k-point, away from Γ, VASP relaxed 13 defect structures with PBEsol, and then, with r²SCAN+rVV10, the best at each charge that the defect held. A relaxation stops, often at its first step in the second functional, once it is predicted to gain under 4 meV more in the first or 8 meV in the second, and that gain is counted. One that runs out of steps may have up to 50 meV left. The size correction (after Kumagai and Oba) uses a static permittivity of 4.3 to 8.4 by axis. Of three sites it is on the one that is lowest at a charge of +1, by 0.51 and 0.69 eV in PBEsol. Its other charges were started only there, and on another site its levels may differ. Of the six sites that O has, only three were calculated.", "Aligned by the mean electrostatic potential, HSE06's valence-band top lies 0.86 eV below r²SCAN+rVV10's, and its conduction-band bottom 0.47 eV above r²SCAN+rVV10's, whose gap is 1.34 eV with the supercell's settings. These values leave out spin–orbit coupling, which widens the ground state's gap by 0.08 eV. Unless it is said below, a deep level stays put while those edges move, so its depth changes by that edge's shift.", "The charges' crossing (+1/−1) lies 2.26 eV above the valence-band top.", "At a charge of +1, it has 1 Se at 2.14 Å, where O had 1 Se at 1.61 Å, and lies 0.3 Å off the site. At a charge of −1, it has 3 O at 2.68 to 3.15 Å and 3 Se at 2.72 to 2.82 Å, where O had 1 Se at 1.61 Å and 2 O at 3.12 Å, and lies 1.1 Å off the site. At a charge of 0 the defect has the localised electron. 28% of its orbital is on one Cl, with 19% on one Se and 30% in all on three O nearby. The Cl's bond to Se, of 2.14 Å, lengthens by 0.29 Å.", "By these energies the crystal can't form from O₂ at 1000 K and 1 bar (−1.10 eV for O), so, of the growths that its competing phases allow, the one that needs the least of that gas is taken, whether or not it is the best. These energies put the crystal 4 meV per atom above its competing phases of other formulas, which is within the functional's error, so it is taken as level with them, which narrows the chemical potentials' range or fixes them.", "The following capture's numbers are only for information, and aren't settled, since the energy of one of its two charges isn't. At a charge of 0 the defect can capture a hole from the valence-band top, which frees 1.94 eV. The atoms then move, by 5.2 amu^½ Å in mass-weighted distance, and give 0.81 eV to phonons, so the emission peaks at 1.13 eV. Of that relaxation, 0.12 eV is the correction for the cell's size, mostly for the ions' polarisation beyond it. The motion and its forces are only those within the cell. By the forces that set off that motion, the phonons' mean energy is 39 meV, and so the Huang–Rhys factor is 21. That makes the band 0.42 eV wide at half its height in the cold, and 0.52 eV at 300 K. The two states' parabolas cross 0.39 eV up, which is the classical barrier to capture without light. Any error in HSE06's gap passes into these energies.", "At a charge of 0 the electron is loosely trapped. In our tests such ones came out up to 1.1 eV deeper than in HSE06, so that charge's energy and levels aren't settled. That charge may be the lowest in mid-gap, so the energy there isn't settled.", "These numbers aren't settled, and are only for information. The charges that came out stable are +1, 0 and −1. With the Fermi level at the valence-band top, the formation energy came out at 2.11 eV at a charge of 0. A localised carrier's energy is from an orbital of the distorted cell without it, and moves with its band edge from r²SCAN to HSE06. Counted from the valence-band top, the runs put the level (+1/0) at 1.94 eV and the level (0/−1) at 2.58 eV. In mid-gap the formation energy came out at 1.50 eV.", "Only the nearest neighbours are listed, so longer bonds may be left out. HSE06 often makes so wide a gap too narrow, by a few tenths of an eV or, in the widest, by over 2 eV, so levels may lie further from one edge or both than is given, and one just inside the true gap may be missed. The edges' error also passes into the formation energies of charged states, and of those with a shallow or localised carrier."]}, "run_times": {"this_property": ["Our DFT code, r²SCAN single point (30 atoms, 24 k-points): 29 s on 4 vCPUs (AMD EPYC).", "Our DFT code, r²SCAN single point (30 atoms, 96 k-points): 18 s on 16 vCPUs (AMD EPYC).", "Our DFT code, r²SCAN single point with band energies (30 atoms, 24 k-points, bands at 49 k-points): 26 s on 16 vCPUs (AMD EPYC).", "Our DFT code, r²SCAN single point with band energies, 2 runs (30 atoms): 30 s (24 k-points, bands at 8 k-points) and 31 s (48 k-points, bands at 4 k-points) on 4 vCPUs.", "Our DFT code, HSE06 single point (30 atoms, 48 k-points): 2.3 min on 32 vCPUs (AMD EPYC).", "Our DFT code, r²SCAN DFPT Γ-point phonons, permittivity and Born charges with their ground state (30 atoms, 48 k-points, further k-points of its own for the field's response): 12 s on one H100 GPU.", "pydefect, finite-size charge corrections, 16 runs: 2 to 4 s each on 4 vCPUs (Intel Xeon), summing to 39 s.", "Its runs, timed or not, include those on the perfect crystal, and any on an element, but not those behind its hull of competing phases."]}}